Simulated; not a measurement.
{"formula": "Cs2RbTlF4", "space_group": "P2/m", "property": "refractive index and optical absorption", "method": {"name": "r²SCAN by independent particles, moved to HSE06's gap, without excitons, local fields, phonons or spin–orbit coupling", "program": "dft", "known_error": "In our tests on 54 crystals with direct gaps over 1.2 eV, it missed the refractive index measured below the gap by 3% on average, while Abbe numbers were about a quarter too high, and absorption near the edge was often only half the measured."}, "notes": ["If p, d or f levels of Tl form a band edge, spin–orbit coupling mixes them, which can shrink the spread between polarisations.", "The onsets share the error of HSE06's gap. In our tests on ten halides of Tl or Pb, HSE06 without spin–orbit coupling missed the measured gap by 0.3 eV on average, either way.", "In our tests on five halides of Tl or Pb, HSE06's gap with the coupling was 0.4 to 1.0 eV narrower than the measured one.", "Coordinates of k are in the reciprocal axes of the conventional cell.", "The remaining notes are on the crystal's structure and ground state.", "Without spin–orbit coupling, the gap in r²SCAN of a halide of Tl or Pb is typically about 10% too narrow.", "With spin–orbit coupling a gap in r²SCAN is usually too narrow, so it needn't be nearer the real one than the gap without."], "caution": "Some of these results are doubtful; see the notes after them.", "values": {"refractive_index_at_long_wavelengths": 1.62, "electronic_permittivity": 2.63, "refractive_index_at_589_nm": 1.64, "birefringence_at_long_wavelengths": 0.005, "birefringence_at_589_nm": 0.006, "abbe_number": 41, "onset_of_direct_absorption_at_1_per_μm_eV": 5.58, "onset_above_band_gap_eV": 0.3, "onset_of_direct_absorption_at_10_per_μm_eV": 5.71, "direct_absorption_at_589_nm_per_μm": 0, "efficiency_of_an_ideal_solar_cell_0.5_μm_thick_by_direct_absorption_percent": 0.0}, "structure": {"cell": {"a": 7.099, "b": 4.103, "c": 7.11, "beta": 109.38}, "sites": [["Cs", "1a", 0, 0, 0], ["Cs", "1e", 0.5, 0.5, 0], ["Rb", "1f", 0, 0.5, 0.5], ["Tl", "1g", 0.5, 0, 0.5], ["F", "2m", 0.245, 0, 0.7313], ["F", "2n", 0.2562, 0.5, 0.268]], "relaxed_in": "r²SCAN", "starting_structure": "a calculated one from the Alexandria database"}, "ground_state": {"method": "r²SCAN", "program": "dft", "energy_above_hull_meV_per_atom": 26, "magnetic_order": "none"}, "notes_on_the_results": {"notes": ["Every transition is moved up by 0.83 eV, which makes the least direct gap 5.57 eV, as in HSE06. The band gap in HSE06 is 5.28 eV, and without phonons nothing is absorbed between the two.", "The transition across r²SCAN's least direct gap, at the zone-boundary point k = (0, 0, 0.5), is allowed: its Kane energy 2|p|²/m is 1.58 eV, as a mean over polarisations.", "Some polarisation reaches 1 per μm at 5.57 eV, and at 5.84 eV all of them do, a spread of 0.26 eV. The first polarisation lies along b and the last at 18° from a, 90° apart.", "Up to 13 eV, the mean ε₂, smoothed by 0.1 eV, has peaks of 2.1 at 7.1 eV, 1.9 at 7.8 eV and 1.5 at 10.1 eV.", "Spin–orbit coupling, which is left out, narrows the least direct gap by 0.36 eV, and may move the onsets by as much."]}, "run_times": {"this_property": ["HSE06 single point with band energies (8 atoms, 45 k-points, bands at 10 k-points): 11 s on 16 vCPUs (Intel Xeon).", "r²SCAN single point with independent-particle optics (8 atoms, 96 k-points, 24-point k-mesh for the optics, 71 bands, k·p interpolation between the k-points): 32 s on 4 vCPUs (Intel Xeon).", "r²SCAN single point with independent-particle optics (8 atoms, 96 k-points, 1 k-point for the optics, 21 empty bands): 24 s on 4 vCPUs (Intel Xeon).", "Together these used 6.7 vCPU-minutes."]}}